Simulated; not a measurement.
{"formula": "HfCrSb4", "space_group": "Cm", "property": "Mössbauer parameters", "of": {"nucleus": "121Sb"}, "method": {"name": "r²SCAN", "program": "dft", "known_error": "In our tests its isomer shifts missed 16 measured ones by 0.5 mm/s on average, and its quadrupole couplings missed 83 measured ones of various elements, three of them Sb's, by 10% in the median."}, "notes": ["The parameters are for atoms at rest. Velocities are for the γ ray of 37.13 keV. The coupling is eQVzz, for the ground level's tabulated quadrupole moment Q of −543 mb (Stone, IAEA, INDC(NDS)-0833, 2021). A site's number counts its element's sites in the structure's order.", "The hyperfine field rests on the calculated magnetic order, leaves out its orbital and dipolar parts, and isn't given as a value. At Sb in Pd₂MnSb it was 15% too large (Phys. Rev. C 13, OSTI 7362589).", "The isomer shift is against InSb, from the density at the nucleus by a straight line that is fitted to the measured shifts of 16 sites. In our tests that line put InSb itself at +0.47 mm/s, and not at zero. How well it ranks similar crystals hasn't been tested.", "Spin–orbit coupling is left out, which can move the gradients at and beside Hf and Sb. In our tests it moved some heavy elements' by next to nothing, and Bi's in Bi₂Se₃ by over half.", "The gradients are those of the magnetic state, whose order, uneven filling of the orbitals or slight distortion can give a site a gradient or an asymmetry that the structure's symmetry forbids.", "Where the asymmetry is near 1, the signs and Vzz's axis say little.", "The remaining notes are on the crystal's structure and ground state.", "r²SCAN puts the magnetic metals Cr, Fe and Co too low in energy beside many of their compounds, so one that has been made can seem unstable, most of all where that element is among its competing phases.", "r²SCAN can give a metal moments that are too large, or that the real one lacks, and can choose the wrong order."], "values": {"sites": {"Sb1": {"isomer_shift_mm_per_s": -1.34, "quadrupole_coupling_mm_per_s": -11.92, "Vzz_1e21_V_per_m2": 27.2, "asymmetry": 0.69, "Vzz_axis": "at 31° to its shortest bond (to Sb)", "contact_hyperfine_field_T": null}, "Sb2": {"isomer_shift_mm_per_s": -1.03, "quadrupole_coupling_mm_per_s": -10.17, "Vzz_1e21_V_per_m2": 23.2, "asymmetry": 0.75, "Vzz_axis": "at 42° to its shortest bond (to Cr)", "contact_hyperfine_field_T": null}, "Sb3": {"isomer_shift_mm_per_s": -0.32, "quadrupole_coupling_mm_per_s": -8.09, "Vzz_1e21_V_per_m2": 18.5, "asymmetry": 0.89, "Vzz_axis": "at 70° to its shortest bond (to Hf)", "contact_hyperfine_field_T": null}, "Sb4": {"isomer_shift_mm_per_s": -1.15, "quadrupole_coupling_mm_per_s": 12.14, "Vzz_1e21_V_per_m2": -27.7, "asymmetry": 0.86, "Vzz_axis": "at 48° to its shortest bond (to Cr)", "contact_hyperfine_field_T": null}}, "mean_isomer_shift_mm_per_s": -0.96}, "structure": {"cell": {"a": 10.182, "b": 3.858, "c": 8.365, "beta": 118.47}, "sites": [["Hf", "2a", 0, 0, 0], ["Cr", "2a", 0.2984, 0, 0.3794], ["Sb", "2a", 0.2927, 0, 0.7256], ["Sb", "2a", 0.557, 0, 0.2951], ["Sb", "2a", 0.7438, 0, 0.0741], ["Sb", "2a", 0.9758, 0, 0.6288]], "relaxed_in": "r²SCAN", "starting_structure": "a guess, made by putting other elements into another crystal's structure, and relaxing or resizing it with learned potentials"}, "ground_state": {"method": "r²SCAN", "program": "dft", "energy_above_hull_meV_per_atom": 125, "magnetic_order": "antiferromagnetic"}, "notes_on_the_results": {"notes": ["At Sb1 the calculation gives a contact hyperfine field of size 14.2 T.", "At Sb2 the calculation gives a contact hyperfine field of size 0.3 T.", "At Sb3 the calculation gives a contact hyperfine field of size 9.9 T.", "At Sb4 the calculation gives a contact hyperfine field of size 23.2 T.", "By Löwdin's projections, Sb1's valence shell holds 1.69 s and 3.31 p electrons, of which the p orbital along the axis of Vzz holds 0.93 electrons, and the two across it 1.19 each on average; Sb2's valence shell holds 1.71 s and 3.44 p electrons, of which the p orbital along the axis of Vzz holds 1.04 electrons, and the two across it 1.20 each on average; Sb4's valence shell holds 1.69 s and 3.35 p electrons, of which the p orbital along the axis of Vzz holds 1.30 electrons, and the two across it 1.02 each on average. These counts move charge from anions to cations, so they compare only between sites with like neighbours, and to about 0.03 electron. In our tests such counts followed large changes of a gradient, but not always those of about 10%. In a few test crystals an s electron was worth about −19 mm/s of shift, and a p electron +1."]}, "run_times": {"this_property": ["r²SCAN single point with electric field gradients, 2 runs (12 atoms, spin-polarised): 2.1 min (400 k-points) and 7.0 min (800 k-points) on 16 vCPUs.", "r²SCAN single point (12 atoms, 400 k-points, spin-polarised): 6.2 min on 16 vCPUs (Intel Xeon).", "Together these used 4.1 vCPU-hours."]}}